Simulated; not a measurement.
{"formula": "Ca3Ga2P4", "space_group": "C2/c", "property": "point defect", "of": {"defect": "La on Ca's site", "site": ["Ca", "8f", 0.1215, 0.3728, 0.9759]}, "method": {"name": "HSE06 supercell at one k-point, with the atoms held where r²SCAN left them after a search in PBEsol, and corrected for its size", "program": "VASP 6.6.1, with our DFT code for the band gap and the permittivities, and pydefect 0.10.1 for the correction", "known_error": "Twenty donors' levels were 0.13 eV from measured ones on average, but the eight deeper than 0.1 eV were 0.3 off and the worst 1.2."}, "notes": ["Charges from +1 to −1 were calculated, in a supercell of 54 atoms whose images lie 9.9 Å apart. There, at one mean-value k-point, away from Γ, VASP relaxed nine defect structures with PBEsol, and then, with r²SCAN, the best at each charge that the defect held. A relaxation stops, often at its first step in the second functional, once it is predicted to gain under 4 meV more in the first or 8 meV in the second, and that gain is counted. One that runs out of steps may have up to 50 meV left. The size correction (after Kumagai and Oba) uses a static permittivity of 15 to 24 by axis. Of two sites it is on the one that is lowest at a charge of +1, by 0.08 eV in PBEsol. Its other charges were started only there, and on another site its levels may differ.", "Only the nearest neighbours are listed, so longer bonds may be left out.", "The remaining notes are on the crystal's structure and ground state.", "The gap in r²SCAN is typically 20 to 30% too narrow, by our tests."], "caution": "Some of these results are doubtful; see the notes after them.", "structure": {"cell": {"a": 12.619, "b": 9.851, "c": 6.454, "beta": 91.02}, "sites": [["Ca", "4e", 0, 0.1004, 0.25], ["Ca", "8f", 0.1215, 0.3728, 0.9759], ["Ga", "8f", 0.2026, 0.1213, 0.5918], ["P", "8f", 0.1141, 0.3279, 0.4785], ["P", "8f", 0.1539, 0.088, 0.9382]], "relaxed_in": "r²SCAN", "starting_structure": "a calculated one from the Materials Project"}, "values": {"host_band_gap_eV": 1.69, "stable_charges": null, "transition_levels": [{"charges": "+1/0", "above_valence_band_eV": null, "below_conduction_band_eV": null}]}, "ground_state": {"method": "r²SCAN", "program": "our DFT code", "energy_above_hull_meV_per_atom": 0, "magnetic_order": "none"}, "notes_on_the_results": {"notes": ["VASP then ran HSE06 on three of the defect's structures and on the perfect cell, with the atoms held. Those are the states that were stable in r²SCAN or might become so, and the hybrid hasn't tested any other charge. The valence-band top is the perfect cell's highest level, moved by r²SCAN's step from its k-point to the true top, and the gap of 1.7 eV is HSE06's by our DFT code.", "The study in r²SCAN has these doubts. At a charge of 0 the electron settles on La, whose empty 4f levels r²SCAN puts too low, so that charge's energy and levels aren't settled. The hybrid ran only on its structures, so a level beside a charge of 0 isn't settled here either.", "A carrier is widely spread in the hybrid. In so small a cell its exchange with itself and the size correction then make its level too deep, so that isn't settled.", "As the Fermi level rises through the gap, the defect's charge seems to go from +1 to 0. (+1/0) isn't settled, and came out 1.36 eV above the valence-band top and 0.32 eV below the conduction-band bottom. No negative state was found to be stable in the gap (though the crossing (0/−1) lies only 0.01 eV inside the conduction band).", "Counting from the valence-band top, the study from r²SCAN's energies, in the same gap, has (+1/0) at 1.45 eV. Not all of that study's levels are settled.", "At a charge of +1, it has 6 P at 2.88 to 3.22 Å and 1 Ga at 3.38 Å, where Ca had 6 P at 2.85 to 3.28 Å and 1 Ga at 3.34 Å. At a charge of 0, with one unpaired electron and 39% of the atoms' spin on one La, it has 6 P at 2.92 to 3.30 Å and 1 Ga at 3.44 Å, where Ca had 6 P at 2.85 to 3.28 Å and 1 Ga at 3.34 Å.", "At a charge of 0 a carrier has a wide orbital, which in so small a cell gains up to 0.11 eV too much by exchange with itself, so it may be bound that much less.", "Where La has a partly filled d or f shell, its levels are less sure, since its structures and spins are r²SCAN's, and a hybrid too can misplace such a shell. At a charge of −1 the extra electrons spread widely from each of the search's usual starting structures that settled in PBEsol, whose conduction band lies too low. So four distorted starting structures were relaxed again at a k-point where that band lies 0.16 eV higher. None gave a settled structure with those electrons localised in the gap. A DX centre isn't ruled out."]}, "run_times": {"this_property": ["Our DFT code, r²SCAN single point (18 atoms, 24 k-points): 9 s on 4 vCPUs (AMD EPYC).", "Our DFT code, HSE06 single point with band energies (18 atoms, 50 k-points, bands at 3 k-points): 3.1 min on 32 vCPUs (AMD EPYC).", "Our DFT code, r²SCAN single point with band energies (18 atoms, 50 k-points, bands at 4 k-points): 15 s on 4 vCPUs (AMD EPYC).", "Our DFT code, r²SCAN DFPT Γ-point phonons, permittivity and Born charges with their ground state (18 atoms, 72 k-points, further k-points of its own for the field's response): 3.2 min on 16 vCPUs (AMD EPYC).", "pydefect, finite-size charge corrections, 11 runs: 2 to 3 s each on 4 vCPUs, summing to 24 s.", "Its runs, timed or not, include those on the perfect crystal, and the semilocal search for the defect's structures."]}}